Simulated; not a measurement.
{"property": "migration barrier of a dopant or an impurity", "host": "SrTiO3", "host_structure": "tetragonal", "guest": "Ni", "defect": "interstitial Ni", "charge": 2, "unpaired_electrons": 0, "choice_of_charge": "A rough first look in r²SCAN tried the charges +2, +1 and 0, and set aside 0, for which it had no lowest form that held its carriers. This one was taken as the lowest of the rest over part of the gap. It needn't be the stable one at a given Fermi level.", "definition": "The highest point of the lowest path that was found on which the guest can travel without end in at least one direction, counted from the defect's lowest form (a form is a relaxed local minimum), at a fixed charge and spin. As for diffusion in equilibrium, the path needn't pass through that form, though a guest that starts there has to get out of it first. The guest may take a host atom's site while that atom stays beside it (within 3.3 Å for the lowest form, unless the path has a lower one, and about 4.7 Å on the way, or 0.3 Å more in the larger cell). It leaves out the energy to form the defect, and any trapping at others.", "method": "Plane-wave PAW DFT in our DFT code, on the host's r²SCAN lattice, with the supercell fixed and all atoms free. Forms were relaxed from many starts and joined by climbing-image elastic bands, in r²SCAN at 420 eV, in 80 sites with one mean-value k-point. The search then went on from its low forms and hops in 270 sites with one mean-value k-point. In all it took 222 relaxations and 171 bands in r²SCAN. r²SCAN's barrier is from single points on the deciding structures, at 520 eV with 2×2×2 k-points. HSE06's adds to each of those the change from r²SCAN to HSE06 in the 80-site cell, where both relaxed the forms and the bands. HSE06 had no search of its own. The barrier has no spin polarisation. Single points at 420 eV, with the searches' k-points, then tested the lowest form and the highest saddle against r²SCAN's triplet and, if that lay under 2.5 eV above, against a start with opposite spins. Warnings about magnetism can come from those. A charged cell has a uniform background, and no correction, which would nearly cancel in a barrier. There is no zero-point, thermal, spin–orbit or added dispersion term.", "known_errors": "Against measured barriers of interstitials, r²SCAN missed 13 in covalent semiconductors, mostly silicon, by 0.11 eV on average (at worst 0.75 too low); 5 of H, Li and He in TiO₂, SnO₂ and In₂O₃ by 0.42 eV on average (at worst 1.15 too low); and 10 loosely measured ones, most in nitrides, by 0.43 eV on average (at worst 1.15 too low). HSE06 did about as well. None was of a halogen or in HfO₂, ZrO₂ or Al₂O₃, and a measured barrier can include trapping or be along a harder direction. The search can miss a lower form or path. A second one, with other random starts and twice the effort, moved 3 of 97 barriers by over 0.1 eV. VASP, on the same structures, came within 0.02 eV of 18 r²SCAN barriers of closed-shell defects in hosts with a gap, on average, and 0.11 at worst.", "doubts": ["Some of these results are doubtful; see the notes after them."], "migration_barrier_eV": {"r2SCAN": 2.73, "HSE06": 2.85}, "r2SCAN_barrier_is_for_travel": "in all three dimensions, to within about 0.05 eV", "directions": {"about": "These are r²SCAN's as relaxed, and those by extent count from form A. Directions and planes are in the conventional cell, and stand for their equivalents, which together may span more dimensions than one path does. All but the lowest had a lighter search, and so are upper bounds.", "r2SCAN_barriers_by_extent_of_travel_eV": {"within the (1 -1 0) plane": 2.74, "in all three dimensions": 2.75}}, "path": {"about": "Structures and energies here are r²SCAN's as relaxed, before the final single points, and energies count from form A. A letter stands for all of a form's copies by symmetry, and a hop may be taken either way. Up to five of the lowest forms are listed, with those on the path. Other atoms than those named may lie well off their sites.", "forms": {"A": {"r2SCAN_energy_eV": 0.0, "is": "Ni between the sites. Nearest to the guest are 4 O at 1.85 Å."}, "B": {"r2SCAN_energy_eV": 0.09, "is": "Ni between the sites. Nearest to the guest are 4 O at 1.85 Å."}, "C": {"r2SCAN_energy_eV": 2.21, "is": "Ni between the sites. Nearest to the guest are 4 O at 1.79 to 1.90 Å."}, "D": {"r2SCAN_energy_eV": 2.21, "is": "Ni between the sites. Nearest to the guest are 4 O at 1.79 to 1.90 Å."}, "E": {"r2SCAN_energy_eV": 2.25, "is": "Ni between the sites. Nearest to the guest are 4 O at 1.79 to 1.90 Å."}, "F": {"r2SCAN_energy_eV": 2.27, "is": "Ni between the sites. Nearest to the guest are 4 O at 1.79 to 1.90 Å."}}, "hops": [{"hop": 1, "between": ["A", "D"], "largest_moves": "Ni by 1.1 Å", "r2SCAN_energies_along_it_eV": [0.02, 0.13, 2.55, 2.22, 2.23]}, {"hop": 2, "between": ["F", "D"], "largest_moves": "O by 0.9 Å, Ni by 0.8 Å, O by 0.8 Å and O by 0.7 Å", "r2SCAN_energies_along_it_eV": [2.27, 2.45, 2.74, 2.58, 2.28, 2.23], "is_the_highest": true, "its_moments_or_occupations_change_on_the_way": true}, {"hop": 3, "between": ["F", "B"], "largest_moves": "Ni by 1.1 Å", "r2SCAN_energies_along_it_eV": [2.27, 2.59, 0.29, 0.04, 0.09]}], "a_sequence_of_hops_that_repeats": [1, 2, 3, 3, 2, 1], "at_the_highest_saddle": "Nearest to the guest are 5 O at 1.92 to 2.00 Å and 1 Sr at 2.28 Å."}, "other_spins_with_energies_over_this_lowest_form": [{"unpaired_electrons": 2, "lowest_form_eV": {"r2SCAN": 1.09, "HSE06": 0.95}, "top_of_its_path_eV": {"r2SCAN": 1.77, "HSE06": 1.78}}], "r2SCAN_as_relaxed_by_sites_in_the_supercell_eV": {"80": 2.76, "270": 2.74, "80, for the larger cell's form and saddle": 2.87}, "structures": {"about": "The cells are the host's r²SCAN ones. The atoms are those within 4.5 Å of the guest, in Å from it, as r²SCAN relaxed them. The saddle needn't lie beside the lowest form.", "space_group": "I4/mcm (140)", "conventional_cell_ang": [[5.518, 0.0, 0.0], [0.0, 5.518, 0.0], [0.0, 0.0, 7.827]], "supercell_ang": [[-16.554, 0.0, 0.0], [0.0, 16.554, 0.0], [8.277, -8.277, -11.741]], "lowest_form": ["Ni 0.00 0.00 0.00", "O 1.31 1.31 -0.05", "O -1.31 -1.30 0.10", "O -1.31 1.31 0.14", "O 1.31 -1.31 -0.08", "Sr 0.02 0.01 2.47", "Sr -0.03 0.02 -2.50", "Ti 0.00 -2.83 -0.08", "Ti -2.83 0.02 -0.09", "Ti 2.84 0.02 -0.07", "Ti 0.00 2.85 -0.08", "O -2.63 0.03 -1.96", "O 2.64 -0.01 2.00", "O -0.12 2.71 -1.97", "O 0.10 -2.73 2.00", "O -0.12 -2.75 -1.96", "O 0.10 2.78 2.00", "O 2.85 0.03 -1.97", "O -2.88 -0.01 2.00", "O -4.09 -1.39 -0.09", "O -1.40 -4.08 0.10", "O 1.38 -4.09 -0.06", "O 4.09 -1.38 0.07", "O 4.09 1.40 0.10", "O 1.39 4.09 -0.09", "O -4.09 1.39 -0.06", "O -1.39 4.10 0.06", "Sr -2.75 -2.73 1.94", "Sr 2.76 -2.74 1.94", "Sr -2.74 2.76 1.94", "Sr 2.76 2.77 1.93", "O 1.40 -1.40 -3.91", "Sr 2.76 -2.73 -2.04", "O -1.41 1.40 3.92", "Sr -2.76 -2.75 -2.04", "O -1.41 -1.39 3.93", "Sr 2.76 2.77 -2.04", "O 1.41 1.41 -3.94", "Sr -2.76 2.79 -2.04", "O -1.39 -1.39 -4.04"], "highest_saddle": ["Ni 0.00 0.00 0.00", "O -1.63 0.45 0.92", "O 0.44 -1.63 0.92", "O -0.33 1.73 -0.82", "O 1.74 -0.33 -0.84", "O -0.89 -0.97 -1.50", "Sr 1.16 1.24 1.51", "Ti 0.64 -2.09 -1.10", "Ti -2.14 0.76 -1.05", "Sr -2.10 -2.04 1.03", "Sr 0.71 0.77 -2.96", "O -0.55 -0.52 3.25", "O 2.34 2.35 -0.81", "Ti 0.72 -1.88 3.03", "Ti 3.49 0.87 -0.87", "Ti -1.98 0.80 3.03", "O -3.55 -0.46 -0.95", "O -0.46 -3.59 -0.94", "O -2.13 0.99 -2.93", "O 2.19 -0.56 3.00", "Ti 0.79 3.58 -0.88", "O -0.59 2.23 3.01", "O 1.00 -2.17 -2.95", "O 3.59 0.80 1.06", "O 0.79 3.64 1.07", "O -3.20 2.25 -0.76", "O 2.25 -3.21 -0.76", "Sr 3.47 -1.88 1.07", "Sr -1.97 3.57 1.07", "Sr -2.17 -2.09 -3.05", "O -0.66 -3.29 2.94", "O -3.31 -0.64 2.94"]}, "notes_on_the_results": {"doubts": ["At the highest saddle the closed shell isn't the lowest electronic state. With opposite spins free to part, and no net moment, a single point is lower in r²SCAN by 0.19 eV; in HSE06, on r²SCAN's structure in the smaller cell, by 0.44 eV; in HSE06, at its own highest saddle in the smaller cell, by 0.50 eV. In r²SCAN a state with two unpaired electrons is 0.34 eV lower than the closed shell. The barrier as calculated is the closed shell's, and so may be too high, though another hop, which wasn't tested, could limit its fall.", "If the spin changes on the way, to 2 unpaired electrons, the barrier in r²SCAN could be as low as 1.77 eV. The crossing between the spins wasn't calculated.", "If the spin changes on the way, to 2 unpaired electrons, the barrier in HSE06 could be as low as 1.78 eV. The crossing between the spins wasn't calculated."]}, "warnings_in_any_run_including_those_set_aside": {"cutoff_below_recommended": "The cutoff of 420 eV is below the recommended 500 eV.", "changed_orbitals": "An atom's p, d or f electrons moved to other orbitals or atoms between two SCF runs.", "neb_electronic_states": "The barrier may be based on energies from two different electronic states.", "neb_end_point": "The first end point is at least 0.031 eV higher than another geometry on the same side of the energy maximum, so the barrier from this end point is underestimated.", "changed_spin": "The magnetic moment of an atom or the cell changed by 0.8 Bohr magnetons between two SCF runs.", "lost_moment": "An atom or the cell lost its initial magnetic moment.", "barrier_in_doubt": "The path is highest at an end point, so it has no barrier, to the accuracy of force_tolerance."}, "run_times": ["a first look at one charge, with several r²SCAN relaxations side by side, in our DFT code (81 atoms): 364 s on 16 vCPUs (AMD EPYC).", "a stretch of the search, which is many r²SCAN relaxations and elastic bands, in our DFT code, 11 runs (81 to 271 atoms): 2,113 to 8,464 s each on 16 vCPUs (AMD EPYC).", "r²SCAN single point, in our DFT code, 6 runs (81 atoms): 12 to 30 s each on 16 vCPUs (AMD EPYC).", "r²SCAN single point, at the higher cutoff and on the finer mesh, in our DFT code, 14 runs (271 atoms): 363 to 1,087 s each on 16 vCPUs (AMD EPYC).", "relaxations in r²SCAN and then in HSE06, in our DFT code, 5 runs (81 atoms): 82 to 327 s each on 16 vCPUs (AMD EPYC).", "elastic bands in r²SCAN and then in HSE06, with their ends' relaxations, in our DFT code, 9 runs (81 atoms): 544 to 2,848 s each on 16 vCPUs (AMD EPYC).", "HSE06 single point, in our DFT code, 2 runs (81 atoms): 92 to 149 s each on 16 vCPUs (AMD EPYC).", "r²SCAN single points that test a closed shell against spin-polarised states, in our DFT code (271 atoms): 882 s on 16 vCPUs (AMD EPYC).", "r²SCAN and HSE06 single points that test a closed shell against spin-polarised states, in our DFT code, 2 runs (81 atoms): 371 to 421 s each on 16 vCPUs (AMD EPYC).", "a stretch of the search, which is many r²SCAN relaxations and elastic bands, in our DFT code, 5 runs (271 atoms): 4,231 to 8,125 s each on 32 vCPUs (AMD EPYC)."]}